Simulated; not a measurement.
{"formula": "La2Zn2O5", "space_group": "Pnma", "property": "point defect", "of": {"defect": "La on Zn's site", "site": ["Zn", "4c", 0.0439, 0.25, 0.9487]}, "method": {"name": "DD-RSH-CAM supercell at one k-point, with the atoms held where r²SCAN left them after a search in PBEsol, and corrected for its size", "program": "VASP 6.6.1, with our DFT code for the band gap and the permittivities, and pydefect 0.10.1 for the correction"}, "notes": ["VASP then ran DD-RSH-CAM on three of the defect's structures and on the perfect cell, with the atoms held. Those are the states that were stable in r²SCAN or might become so, with any other spin that lay lowest in PBEsol but that neither of the two could hold, and the hybrid hasn't tested any other charge. The valence-band top is the perfect cell's highest level, moved by r²SCAN's step from its k-point to the true top, and the gap of 4.7 eV is DD-RSH-CAM's by our DFT code. DD-RSH-CAM's share of exact exchange falls from 100% at short range to 23% at long range, which is the inverse of the crystal's electronic permittivity, and is half way between at 0.3 Å.", "Only the nearest neighbours are listed, so longer bonds may be left out.", "In our tests on nine oxides of Zn, Cd or main-group metals, DD-RSH-CAM's gap was always wider than the measured one, by 0.7 eV on average. So this gap may be too wide, and levels may lie nearer one edge or both than is given.", "The remaining notes are on the crystal's structure and ground state.", "The gap of an oxide of Zn, Cd, In or tetravalent Sn in r²SCAN is often half the real one."], "caution": "Some of these results are doubtful; see the notes after them.", "values": {"host_band_gap_eV": 4.72, "stable_charges": [1, 0, -1], "transition_levels": [{"charges": "+1/0", "above_valence_band_eV": 4.0, "below_conduction_band_eV": 0.72}, {"charges": "0/-1", "above_valence_band_eV": 4.59, "below_conduction_band_eV": 0.12}]}, "structure": {"cell": {"a": 5.545, "b": 15.868, "c": 5.682}, "sites": [["La", "8d", 0.0288, 0.1133, 0.4882], ["Zn", "4a", 0, 0, 0], ["Zn", "4c", 0.0439, 0.25, 0.9487], ["O", "4c", 0.399, 0.25, 0.8775], ["O", "8d", 0.0353, 0.6415, 0.9189], ["O", "8d", 0.2143, 0.5174, 0.2878]], "relaxed_in": "r²SCAN", "starting_structure": "a calculated one from the Alexandria database"}, "ground_state": {"method": "r²SCAN", "program": "our DFT code", "energy_above_hull_meV_per_atom": 52, "magnetic_order": "none"}, "notes_on_the_results": {"notes": ["Charges from +1 to −1 were calculated, in a supercell of 144 atoms whose images lie 11.4 Å apart. There, at one mean-value k-point, away from Γ, VASP relaxed 13 defect structures with PBEsol, and then, with r²SCAN, the best at each charge that the defect held. A relaxation stops, often at its first step in the second functional, once it is predicted to gain under 4 meV more in the first or 8 meV in the second, and that gain is counted. One that runs out of steps may have up to 50 meV left. The size correction (after Kumagai and Oba) uses a static permittivity of 23 to 27 by axis. Of two sites it is on the one that is lowest at a charge of +1, by 0.09 eV in PBEsol. Its other charges were started only there, and on another site its levels may differ.", "As the Fermi level rises through the gap, the defect's charge goes from +1 to 0, then −1. (+1/0) lies 4.00 eV above the valence-band top and 0.72 eV below the conduction-band bottom. (0/−1) lies 4.59 eV above the valence-band top and 0.12 eV below the conduction-band bottom.", "Counting from the valence-band top, the study from r²SCAN's energies, in HSE06's gap of 3.4 eV, has (+1/0) at 2.80 eV; (0/−1) unsettled at 3.39 eV. That puts (+1/0) 0.60 eV below HSE06's conduction-band bottom. That study's energy at a charge of 0 isn't plain r²SCAN's, whose self-interaction tends to spread a carrier. The trapped electron's energy is taken from its orbital, as calculated in the same structure without that carrier. Not all of that study's levels are settled.", "At a charge of +1, it has 4 O at 2.21 to 2.47 Å, where Zn had 4 O at 1.93 to 2.02 Å, and lies 0.6 Å off the site. At a charge of 0, with one unpaired electron and 45% of the atoms' spin on one Zn and one O, it has 5 O at 2.20 to 2.41 Å, where Zn had 4 O at 1.93 to 2.02 Å, and one O atom has moved 1.1 Å towards the defect's site. At a charge of −1, it has 4 O at 2.22 to 2.60 Å, where Zn had 4 O at 1.93 to 2.02 Å, and lies 0.7 Å off the site.", "With self-interaction taken out, the study in r²SCAN traps an electron 0.60 eV from the conduction-band bottom, at a charge of 0. Methods can differ by half an eV or more on such a carrier, even on one structure.", "Where La has a partly filled d or f shell, its levels are less sure, since its structures and spins come from semilocal functionals, and a hybrid too can misplace such a shell. At a charge of −1 the extra electrons spread widely from each of the search's usual starting structures that settled in PBEsol, whose conduction band lies too low. So four distorted starting structures were relaxed again at a k-point where that band lies 0.60 eV higher. The lowest structure that kept those electrons localised was relaxed in r²SCAN at the usual k-point, and kept them there too."], "on_the_method": {"known_error": "This sort of defect wasn't checked systematically, but donors' levels deeper than 0.1 eV were 0.4 eV from measured ones on average, and anion vacancies' 0.2 eV."}}, "run_times": {"this_property": ["Our DFT code, r²SCAN DFPT permittivity and Born charges with their ground state (36 atoms, 32 k-points, further k-points of its own for the field's response): 6 s on one H100 GPU.", "Our DFT code, RPA@r²SCAN dielectric matrix at one q-point with its ground state (36 atoms, 2 k-points, 2,086 empty bands, 150 eV screening cutoff): 1.8 min on 16 vCPUs (AMD EPYC).", "Our DFT code, DD-RSH-CAM single point (36 atoms, 18 k-points): 5.6 min on 16 vCPUs (AMD EPYC).", "Our DFT code, r²SCAN single point (36 atoms, 18 k-points): 64 s on 4 vCPUs (AMD EPYC 7R43).", "Our DFT code, HSE06 single point (36 atoms, 18 k-points): 6.5 min on 16 vCPUs (AMD EPYC).", "Our DFT code, r²SCAN single point with band energies (36 atoms, 36 k-points, bands at 4 k-points): 33 s on 4 vCPUs (Intel Xeon 6975P-C).", "Our DFT code, r²SCAN DFPT Γ-point phonons, permittivity and Born charges with their ground state (36 atoms, 32 k-points, further k-points of its own for the field's response): 10 s on one H100 GPU.", "pydefect, finite-size charge corrections, 23 runs: 2 to 15 s each on 4 vCPUs, summing to 1.7 min.", "Its runs, timed or not, include those on the perfect crystal, and the semilocal search for the defect's structures."]}}